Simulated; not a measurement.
{"material": "P6/mmm TaB₂(0001) on Fm-3m PaN(111)", "family": "joints between two conductors", "design": {"substrate": "PaN", "film": "TaB2", "fit": 1}, "method": "One abrupt interface between two stoichiometric slabs in vacuum, at 0 K, with the film strained to the substrate. Indices are on the axes of each space group's standard setting. Each crystal was relaxed beforehand in r²SCAN+rVV10 in VASP. The learned potential PET-MAD ranked its faces and endings, and with D3 chose the arrangement, and but for magnetic metals and some other magnets set the film's thinning and inner displacements and each slab's far face, which DFT holds as they are. r²SCAN+rVV10 in our DFT code (PAW, 480 eV, dipole correction) relaxed up to 6 Å on each side of the interface, and the same atoms of each slab alone, for up to three pairs of endings. The values are those of the pair with the highest work of separation less the cost of its two cuts, which is the potential's less what the bare slabs gain in DFT.", "check_against_measurements": {"summary": "The works were compared with published values for 30 pairs. The 6 pairs of solid elements, whose values rest on estimated surface energies, were 0.27 J/m² off (root mean square), but the 24 of a metal on a carbide, nitride or boride, mostly measured as liquid drops and then raised by 28% (the median by which the solid metals' calculated surface energies exceed their liquids' measured surface tensions), were 1.3 J/m² too high on average, and their differences hardly beat predicting none (1.15 against 1.26 J/m²). The work functions of 41 faces, nearly all of elements, were 0.31 eV off, and 0.11 eV too low on average. Works between other compounds, and the distance, are unchecked. About a fifth of the library was added after this comparison: most of its magnets, ordered alloys and semimetals, every crystal of over 24 atoms, and those with Pr, Nd or a noble gas.", "properties": {"work of separation": {"bar": "missed, with an error in a change of 1.18 J/m², against a bar of 0.45 and 1.44 for predicting no change", "least_change_taken_as_resolved": "1.45 J/m²"}, "contact potential": {"bar": "missed, with an error in a change of 0.41 eV, against a bar of 0.30 and 0.82 for predicting no change", "least_change_taken_as_resolved": "0.45 eV"}}}, "warnings": ["Nothing tests how far the two crystals would react in time, or whether this interface could be grown. Other faces, endings or oxygen contents can give very different values."], "substrate": {"formula": "PaN", "space_group": "Fm-3m", "lattice_lengths_A": [4.935, 4.935, 4.935], "face": "(111)", "cells_in_the_ending": 1, "outer_planes_before_relaxing": "Pa, N at 1.4 Å, Pa at 2.8 Å", "on_the_relaxed_bare_face": "each element's outermost atom lies at a depth of 0.0 Å for Pa and 1.3 Å for N", "bare_work_function_eV": 3.26}, "film": {"formula": "TaB2", "space_group": "P6/mmm", "lattice_lengths_A": [3.082, 3.082, 3.31], "face": "(0001)", "cells_in_the_ending": 1, "outer_planes_before_relaxing": "B₂, Ta at 1.7 Å", "on_the_relaxed_bare_face": "each element's outermost atom lies at a depth of 0.0 Å for B and 1.7 Å for Ta", "note": "The lattice lengths are the unstrained crystal's, and the bare levels the strained film's.", "bare_work_function_eV": 6.4}, "fit": "4 cells of TaB₂(0001) on 3 of PaN(111), with [2-1-10] along [1-21], in 31.6 Å² and 78 atoms; the film is strained by −1.9% and −1.9% in the plane and +1.9% along its normal", "values": {"work_of_separation_J_per_m2": 4.75, "shortest_distance_across_A": 2.47, "contact_potential_eV": 3.14}, "standard_errors": {}, "definitions": {"work_of_separation_J_per_m2": "The energy to part the interface into two relaxed slabs, with the film still strained.", "shortest_distance_across_A": "The shortest distance between an atom of the substrate and one of the film.", "contact_potential_eV": "The film's work function less the substrate's, on the bare faces that join."}, "search": ["the learned potential PET-MAD, with D3's dispersion, relaxed 32 placings of 4 pairs of endings, and has a work of separation of 4.64 J/m² for this one", "PaN ends, before relaxing and in one cell of its face, in Pa, N at 1.4 Å, Pa at 2.8 Å", "TaB₂ ends, before relaxing and in one cell of its face, in B₂, Ta at 1.7 Å"], "other_endings": ["in the same DFT with PaN ending in N, Pa at 1.4 Å, N at 2.8 Å and TaB₂ ending in Ta, B₂ at 1.7 Å, which ranks 0.67 J/m² behind: contact potential +0.40 eV and work of separation 4.08 J/m², with a bare work function of 4.53 eV for PaN, a bare work function of 4.93 eV for TaB₂ and Ta–N nearest across (its joined cell's furthest atom, of N, moved 0.54 Å)", "in the same DFT with TaB₂ ending in Ta, B₂ at 1.7 Å, which ranks 0.83 J/m² behind: contact potential +1.67 eV and work of separation 3.99 J/m², with a bare work function of 4.93 eV for TaB₂ and Ta–Pa nearest across (its joined cell's furthest atom, of Pa, moved 0.13 Å)"], "bonding": "shortest distance across 2.47 Å (B–Pa, the film's atom first); contacts within 1.17 times their covalent radii and 0.7 Å of both atoms' shortest: B–Pa 44.2 per nm² at 2.47–2.85 Å", "structure": {"cell_A": [[0.0, 6.045, 0.0], [-5.235, -3.022, 0.0], [0.0, 0.0, 40.32]], "symbols": "N Pa N Pa N Pa N Pa N Pa N Pa N Pa N Pa N Pa N Pa N Pa N Pa N Pa N Pa N Pa Ta B B Ta B B Ta B B Ta B B Ta B B Ta B B Ta B B Ta B B Ta B B Ta B B Ta B B Ta B B Ta B B Ta B B Ta B B Ta B B", "substrate_atoms": 30, "positions_from_the_learned_potential_A": [[-3.49, -0.01, 6.98], [-3.49, 2.0, 7.85], [-1.75, 1.0, 9.49], [-3.48, -0.01, 10.82], [-3.49, 2.01, 12.27], [-1.74, 1.01, 13.7], [-3.51, 0.0, 15.13], [-3.5, 2.02, 16.56], [-1.75, 1.02, 17.97], [-3.49, 0.01, 19.33], [-5.23, 3.01, 6.98], [-5.23, -1.02, 7.85], [-3.49, 4.02, 9.49], [-5.22, 3.02, 10.82], [-5.23, -1.01, 12.27], [-3.49, 4.03, 13.7], [-0.01, 0.0, 15.12], [-5.23, -1.02, 16.56], [-3.5, -2.02, 17.98], [-5.23, 3.02, 19.57], [-1.74, 3.01, 6.98], [-1.74, 5.02, 7.85], [-0.0, 4.02, 9.49], [-1.73, 3.02, 10.82], [-1.74, 5.04, 12.27], [-5.23, 1.01, 13.7], [-1.75, 3.03, 15.13], [-1.73, -1.0, 16.56], [-0.01, 4.04, 17.96], [-1.74, 3.03, 19.33], [-0.0, 6.03, 33.34], [-4.36, -1.52, 31.78], [-3.49, 3.01, 31.78], [-5.23, 3.01, 30.12], [-4.36, -1.52, 28.42], [-3.49, 3.01, 28.42], [-0.0, 6.04, 26.74], [-4.37, -1.53, 25.06], [-3.5, 3.01, 25.06], [-0.0, 6.04, 23.32], [-4.34, -1.49, 21.64], [-3.46, 3.01, 21.64], [-0.0, 3.01, 33.34], [-4.36, 1.5, 31.78], [-3.49, -0.01, 31.78], [-5.23, -0.01, 30.12], [-4.36, 1.5, 28.42], [-3.49, -0.01, 28.42], [-0.0, 3.01, 26.74], [-4.37, 1.51, 25.06], [-3.49, -0.01, 25.09], [-0.0, 3.01, 23.44], [-4.35, 1.47, 21.64], [-3.49, -0.01, 21.82], [-2.62, 4.52, 33.34], [-1.75, -0.01, 31.78], [-0.87, 4.52, 31.78], [-2.62, 4.52, 30.12], [-1.74, -0.01, 28.42], [-0.87, 4.52, 28.42], [-2.62, 4.52, 26.74], [-1.74, -0.01, 25.06], [-0.87, 4.53, 25.06], [-2.62, 4.52, 23.45], [-1.78, -0.02, 21.64], [-0.89, 4.49, 21.64], [-2.62, 1.5, 33.34], [-1.75, 3.01, 31.78], [-0.87, 1.5, 31.78], [-2.62, 1.5, 30.12], [-1.74, 3.01, 28.42], [-0.87, 1.5, 28.42], [-2.62, 1.5, 26.74], [-1.75, 3.01, 25.09], [-0.87, 1.5, 25.06], [-2.62, 1.5, 23.45], [-1.75, 3.01, 21.83], [-0.89, 1.53, 21.64]], "relaxed_positions_A": [[-3.49, -0.01, 6.98], [-3.49, 2.0, 7.85], [-1.75, 1.0, 9.49], [-3.48, -0.01, 10.82], [-3.49, 2.01, 12.27], [-1.74, 1.01, 13.7], [-3.49, -0.0, 15.12], [-3.5, 2.02, 16.55], [-1.74, 1.0, 17.98], [-3.49, -0.0, 19.35], [-5.23, 3.01, 6.98], [-5.23, -1.02, 7.85], [-3.49, 4.02, 9.49], [-5.22, 3.02, 10.82], [-5.23, -1.01, 12.27], [-3.49, 4.03, 13.7], [-0.0, -0.0, 15.13], [-5.24, -1.01, 16.55], [-3.5, -2.02, 17.98], [-5.24, 3.02, 19.54], [-1.74, 3.01, 6.98], [-1.74, 5.02, 7.85], [-0.0, 4.02, 9.49], [-1.73, 3.02, 10.82], [-1.74, 5.04, 12.27], [-5.23, 1.01, 13.7], [-1.75, 3.02, 15.12], [-1.74, -1.0, 16.55], [0.0, 4.04, 17.98], [-1.75, 3.02, 19.35], [0.0, 6.04, 33.33], [-4.36, -1.52, 31.77], [-3.49, 3.02, 31.77], [-5.23, 3.02, 30.11], [-4.36, -1.52, 28.41], [-3.49, 3.02, 28.41], [0.0, 6.04, 26.72], [-4.37, -1.52, 25.04], [-3.5, 3.02, 25.04], [0.0, 6.04, 23.27], [-4.35, -1.49, 21.63], [-3.46, 3.02, 21.62], [0.0, 3.02, 33.33], [-4.36, 1.51, 31.77], [-3.49, -0.01, 31.77], [-5.23, -0.01, 30.11], [-4.36, 1.51, 28.41], [-3.49, -0.0, 28.41], [0.0, 3.02, 26.72], [-4.36, 1.52, 25.04], [-3.49, -0.0, 25.07], [0.0, 3.02, 23.43], [-4.35, 1.48, 21.62], [-3.49, -0.0, 21.82], [-2.62, 4.53, 33.33], [-1.75, -0.01, 31.77], [-0.87, 4.53, 31.77], [-2.62, 4.53, 30.11], [-1.74, -0.0, 28.41], [-0.87, 4.53, 28.41], [-2.62, 4.53, 26.72], [-1.73, -0.0, 25.04], [-0.87, 4.54, 25.04], [-2.62, 4.53, 23.43], [-1.77, -0.01, 21.62], [-0.89, 4.51, 21.63], [-2.62, 1.51, 33.33], [-1.75, 3.02, 31.77], [-0.87, 1.51, 31.77], [-2.62, 1.5, 30.11], [-1.74, 3.02, 28.41], [-0.87, 1.51, 28.41], [-2.62, 1.51, 26.72], [-1.74, 3.02, 25.07], [-0.87, 1.5, 25.04], [-2.62, 1.51, 23.43], [-1.74, 3.02, 21.82], [-0.88, 1.53, 21.62]], "largest_force_eV_per_A": 0.014}, "run_times": ["structure search with the learned potential PET-MAD and D3 (78 atoms): 100 s on 16 vCPUs (AMD EPYC).", "r²SCAN+rVV10 relaxation of a slab in our DFT code, 5 runs (30 to 78 atoms): 209 to 1,640 s each on 16 vCPUs (AMD EPYC, Intel Xeon).", "r²SCAN+rVV10 single point of a slab in our DFT code, 5 runs (30 to 78 atoms): 149 to 662 s each on 16 vCPUs (Intel Xeon).", "r²SCAN+rVV10 relaxation of a slab in our DFT code, 2 runs (48 atoms): 70 to 73 s each on 16 vCPUs (Intel Xeon).", "r²SCAN+rVV10 single point of a slab in our DFT code, 2 runs (48 atoms): 36 to 39 s each on 16 vCPUs (Intel Xeon)."]}